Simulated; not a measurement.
{"formula": "La5GeTe4", "space_group": "I4/m", "property": "optical response and colour of a metal", "method": {"name": "r²SCAN+rVV10", "program": "dft", "known_error": "In our tests on 21 metals, its reflectance near 633 nm missed the measured one by 4 percentage points in the median, but by 19 to 28 in copper, TiN and AuAl₂, and in an earlier test by 38 in VN."}, "notes": ["The spectrum is that of independent particles, without local fields or spin–orbit coupling. The free electrons' damping isn't calculated, but taken as 0.1 eV. The transitions between bands are smeared by 0.1 eV, and their lifetimes, which would smooth peaks and dips, are left out.", "A reflectance is a flat surface's at normal incidence, and the colour is that of its mirror reflection in daylight. They and ε are means over polarisations. The film is free-standing and has that mean ε, and the sunlight is AM1.5G. The sphere is far smaller than the wavelength, and a value for a range is a mean over photon energy.", "r²SCAN+rVV10 misplaces the f levels of La, so the transitions from or to them are unreliable.", "The lowest plasmon is taken as the first energy at which ε₁ rises through zero with an ε₂ under 2, or under 5 if that zero is sharp. The strongest peak of energy loss can lie far higher."], "structure": {"cell": {"a": 10.174, "c": 6.419}, "sites": [["La", "2a", 0, 0, 0], ["La", "8h", 0.2178, 0.4028, 0], ["Ge", "2b", 0, 0, 0.5], ["Te", "8h", 0.0941, 0.6963, 0]], "relaxed_in": "r²SCAN+rVV10", "starting_structure": "a calculated one from the Alexandria database"}, "values": {"unscreened_plasma_energy_of_free_electrons_eV": 3.88, "least_unscreened_plasma_energy_over_polarisations_eV": 3.75, "polarisation_of_plasmon_and_onset": "none, as they are those of the mean ε", "lowest_plasmon_eV": 1.26, "interband_onset_eV": null, "width_of_clear_window_above_plasmon_eV": 0.0, "reflectance_percent": {"450 nm": 25, "550 nm": 25, "633 nm": 27, "650 nm": 27}, "permittivity_at_633_nm": {"ε1": 3.9, "ε2": 5.9}, "interband_ε2": {"0.5 eV": 7.4, "0.75 eV": 2.3, "1 eV": 1.5, "1.25 eV": 1.3, "1.5 eV": 3.8, "2 eV": 5.6, "3 eV": 5.5, "5 eV": 9.9}, "colour_CIELAB": {"L*": 58, "a*": 1, "b*": 0, "C*": 1}, "sunlight_absorbed_by_an_opaque_piece_percent": 62, "daylight_through_a_10_nm_film_percent": 57, "width_of_hyperbolic_range_eV": 0.0, "absorption_of_a_small_sphere_in_water_um2_per_um3": {"400 to 700 nm": 15, "700 to 1350 nm": 16}, "mean_interband_ε2_from_800_to_2500_nm": 2.5}, "ground_state": {"method": "r²SCAN+rVV10", "program": "dft", "energy_above_hull_meV_per_atom": 7, "magnetic_order": "none"}, "notes_on_the_results": {"notes": ["The free electrons' plasma energy is 3.88 eV (3.7 across c and 4.1 along c). With the transitions between bands, the lowest plasmon lies at 1.26 eV, where the mean ε₁ rises through zero and ε₂, with the free electrons' part, is 2.1. With such a loss a zero counts only if its width is under a fifth of its energy, and this one's width is 0.16 eV, which depends on the assumed damping.", "Up to 8 eV, the mean ε₂ of the transitions between bands has local peaks of 6.5 at 1.8 eV and 10 at 4.7 eV. It is already over 1 at 0.3 eV, the lowest energy that is looked at, so no onset is given. It is over 1 at the plasmon, so no clear window, in which it would stay under 1, opens there.", "Between 0.5 and 5 eV, a small sphere of it in water absorbs with its most prominent peak at 1.14 eV, where its cross-section for each volume is 54 μm² per μm³ and ε is −3.5 + 2.0i. The sphere's plasmon needs ε₁ near −3.5 and a small ε₂.", "From 5.29 eV to 5.70 eV, ε₁ is negative for one polarisation and positive for another, and that is the widest of several such stretches. But to count as hyperbolic it has to be larger in size than ε₂ in both, and no such range is 0.05 eV wide. Within that stretch it comes nearest at 5.44 eV, where ε is −0.93 + 7.8i across c and 1.3 + 7.8i along c."]}, "run_times": {"this_property": ["r²SCAN+rVV10 single point with independent-particle optics (10 atoms, 180 k-points, 149 empty bands, k·p interpolation between the k-points): 93 min on 4 vCPUs (AMD EPYC)."]}}